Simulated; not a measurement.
{"formula": "Ti4NbS8", "space_group": "R-3m", "property": "plasma frequency and Fermi velocity", "method": {"name": "r²SCAN", "program": "The DFT code and BoltzTraP2 26.3.1", "known_error": "In our tests on 28 metals, its plasma frequencies missed the measured ones by 13% in the median and were mostly too high, most of all in the magnets Fe and FeSn, at 1.7 and 2.6 times the measured."}, "notes": ["BoltzTraP2 interpolated the bands from 264 irreducible k-points. The sums over the Fermi surface are at 300 K, without spin–orbit coupling. The plasma frequency is Drude's, unscreened. All electrons are taken to have one mean free path λ, which isn't calculated. Correlations that make electrons heavier are left out.", "These are the figures of the magnetic order that is given, and can change much with that order."], "caution": "The crystal's structure or ground state is in some doubt; see the notes after the results.", "values": {"plasma_frequency_eV": 3.02, "rms_fermi_velocity_1e5_m_per_s": 3.59, "resistivity_times_mean_free_path_1e-16_ohm_m2": 22.1, "lowest_plasma_frequency_eV": 3.01, "highest_plasma_frequency_eV": 3.02, "resistivity_times_mean_free_path_along_best_axis_1e-16_ohm_m2": 21.2, "resistivity_times_mean_free_path_along_worst_axis_1e-16_ohm_m2": 24.2, "spin_polarisation_of_current_percent": -17}, "structure": {"cell": {"a": 6.903, "c": 17.106}, "sites": [["Ti", "3a", 0, 0, 0], ["Ti", "9e", 0.5, 0, 0], ["Nb", "3b", 0, 0, 0.5], ["S", "6c", 0, 0, 0.2535], ["S", "18h", 0.1638, 0.8362, 0.0841]], "relaxed_in": "r²SCAN", "starting_structure": "a calculated one from the Alexandria database"}, "ground_state": {"method": "r²SCAN", "program": "dft", "energy_above_hull_meV_per_atom": 63, "magnetic_order": "ferromagnetic", "kind_of_order_is_decided_in_this_method": false}, "notes_on_the_results": {"notes": ["The plasma frequency is 3.02 eV in the ab plane and 3.01 along c, with a root mean square of 3.02.", "The resistivity times λ is 21.2 × 10⁻¹⁶ Ω m² in the ab plane and 24.2 along c, with a harmonic mean of 22.1.", "The mean plasma frequency is 1.95 eV for the majority spin and 2.30 eV for the minority spin, which add in squares. In these sums the two spins have 0.35 and 0.14 states per eV and atom, with root-mean-square velocities of 2.75 and 5.06 × 10⁵ m/s. With one relaxation time, the current's spin polarisation is 17%, in favour of the minority spin.", "The remaining notes are on the crystal's structure and ground state.", "The magnetic order is undecided, since the lowest states are too close to rank with confidence. DFT often gives a metal weak moments that the real one lacks, so this one's may not be real."]}, "run_times": {"this_property": ["r²SCAN single point with band energies, 5 runs (13 atoms, 7×7×7 k-mesh, spin-polarised): from 15 s (bands at 44 k-points) to 33 s (bands at 320 k-points) on 16 vCPUs, summing to 2.1 min.", "BoltzTraP2, band interpolation and Boltzmann transport, 3 runs (13 atoms, 12 bands): from 5 s (44 irreducible k-points) to 5 s (264 irreducible k-points) on 4 vCPUs (AMD EPYC), summing to 15 s.", "Together these used 35 vCPU-minutes."]}}